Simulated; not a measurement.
{"formula": "SrCaPd2", "space_group": "Amm2", "property": "electric field gradients and quadrupole couplings", "method": {"name": "r²SCAN", "program": "our DFT code", "known_error": "In our tests on 74 crystals, 83 quadrupole couplings of various elements lay typically 10% from the measured ones, and within 25% four times in five, though small ones can be far off."}, "notes": ["The gradients are for atoms at rest. Vzz is the tensor's principal value of largest size. A coupling is the size of eQVzz/h, for the isotope's tabulated quadrupole moment Q (Stone, IAEA, INDC(NDS)-0833, 2021). A site's number counts its element's sites in the structure's order."], "caution": "Some of these results are doubtful; see the notes after them.", "structure": {"cell": {"a": 4.449, "b": 4.091, "c": 11.081}, "sites": [["Sr", "2a", 0, 0, 0], ["Ca", "2b", 0.5, 0, 0.2781], ["Pd", "2a", 0, 0, 0.7193], ["Pd", "2b", 0.5, 0, 0.5728]], "relaxed_in": "r²SCAN", "starting_structure": "a calculated one from the Alexandria database"}, "values": {"sites": {"Sr": {"Vzz_1e21_V_per_m2": 1.11, "asymmetry": 0.91, "isotope": "87Sr", "quadrupole_coupling_size_MHz": 8.16, "highest_NQR_line_MHz": 1.26}, "Ca": {"Vzz_1e21_V_per_m2": -1.12, "asymmetry": 0.06, "Vzz_axis": "along b", "isotope": "43Ca", "quadrupole_coupling_size_MHz": 1.1, "highest_NQR_line_MHz": 0.236}, "Pd1": {"Vzz_1e21_V_per_m2": -5.31, "asymmetry": 0.89, "isotope": "105Pd", "quadrupole_coupling_size_MHz": 84.8, "highest_NQR_line_MHz": 22.8}, "Pd2": {"Vzz_1e21_V_per_m2": 6.92, "asymmetry": 0.13, "isotope": "105Pd", "quadrupole_coupling_size_MHz": 111, "highest_NQR_line_MHz": 33.0}}}, "ground_state": {"method": "r²SCAN", "program": "our DFT code", "energy_above_hull_meV_per_atom": 16, "magnetic_order": "none"}, "notes_on_the_results": {"notes": ["The gradient at Pd1 and Pd2 is what is left of large parts that cancel. In our repeats of gradients over 0.3 × 10²¹ V/m² that passed our other checks, our DFT code's and VASP's sizes differed by over a quarter at 3 of 36 sites of Pd and 12 of 55 of Pt.", "At Sr, Pd1 and Pd2, a coarser mesh of k-points may change the gradient by up to a quarter, or by 0.04 × 10²¹ V/m² where it is small.", "Where the asymmetry is near 1, Vzz's sign and axis say little."]}, "run_times": {"this_property": ["Our DFT code, r²SCAN single point with electric field gradients, 2 runs (4 atoms): 17 s (3,900 k-points) and 39 s (10,164 k-points) on 16 vCPUs (AMD EPYC)."]}}